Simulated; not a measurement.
{"formula": "PbMnIn4S8", "space_group": "R3m", "property": "electric field gradients and quadrupole couplings", "method": {"name": "r²SCAN", "program": "dft", "known_error": "In our tests on 74 crystals, none a known magnet or with a U, 83 quadrupole couplings lay typically 10% from the measured ones, but small ones can be far off, and in four salts with nearly degenerate d orbitals Fe's Mössbauer splittings were mostly 1.6 to 3 times too large."}, "notes": ["The gradients are for atoms at rest. Vzz is the tensor's principal value of largest size. A coupling is the size of eQVzz/h, for the isotope's tabulated quadrupole moment Q (Stone, IAEA, INDC(NDS)-0833, 2021). A site's number counts its element's sites in the structure's order.", "Spin–orbit coupling is left out, which can move the gradients at and beside Pb and In. In our tests it moved some heavy elements' by next to nothing, and Bi's in Bi₂Se₃ by over half.", "We haven't compared a gradient at Pb with measurement, so the known error doesn't cover it.", "The gradients are those of the magnetic state, whose order, uneven filling of the orbitals or slight distortion can give a site a gradient or an asymmetry that the structure's symmetry forbids. Where it makes a site's atoms differ, the largest is given. An NQR line leaves out the hyperfine field of that order, which would split it.", "The remaining notes are on the crystal's structure and ground state.", "Without a U, r²SCAN can turn an insulating sulfide or selenide with moments into a metal, as r²SCAN did GaV₄S₈ in our tests, though most such metals had no gap in HSE06 either.", "r²SCAN can give a metal moments that are too large, or that the real one lacks, and can choose the wrong order."], "caution": "Some of these results are doubtful; see the notes after them.", "structure": {"cell": {"a": 7.95, "c": 18.405}, "sites": [["Pb", "3a", 0, 0, 0], ["Mn", "3a", 0, 0, 0.3968], ["In", "3a", 0, 0, 0.7757], ["In", "9b", 0.1612, 0.8388, 0.2288], ["S", "3a", 0, 0, 0.1491], ["S", "3a", 0, 0, 0.6379], ["S", "9b", 0.155, 0.845, 0.4838], ["S", "9b", 0.1942, 0.8058, 0.9781]], "relaxed_in": "r²SCAN", "starting_structure": "a calculated one from the Alexandria database"}, "values": {"sites": {"Pb": {"Vzz_1e21_V_per_m2": 15.9, "asymmetry": 0.0}, "Mn": {"Vzz_1e21_V_per_m2": -0.33, "asymmetry": 0.0, "isotope": "55Mn", "quadrupole_coupling_size_MHz": 2.61, "highest_NQR_line_MHz": 0.783}, "In1": {"Vzz_1e21_V_per_m2": -1.48, "asymmetry": 0.0, "Vzz_axis": "along c (towards a neighbouring S)", "isotope": "115In", "quadrupole_coupling_size_MHz": 27.6, "highest_NQR_line_MHz": 4.6}, "In2": {"Vzz_1e21_V_per_m2": 5.02, "asymmetry": 0.43, "Vzz_axis": "at 82° to its shortest bond (to S)", "isotope": "115In", "quadrupole_coupling_size_MHz": 93.6, "highest_NQR_line_MHz": 15.4}, "S1": {"Vzz_1e21_V_per_m2": 1.07, "asymmetry": 0.0, "isotope": "33S", "quadrupole_coupling_size_MHz": 1.8, "highest_NQR_line_MHz": 0.9}, "S2": {"Vzz_1e21_V_per_m2": 7.15, "asymmetry": 0.0, "isotope": "33S", "quadrupole_coupling_size_MHz": 12.0, "highest_NQR_line_MHz": 6.0}, "S3": {"Vzz_1e21_V_per_m2": 8.68, "asymmetry": 0.89, "isotope": "33S", "quadrupole_coupling_size_MHz": 14.6, "highest_NQR_line_MHz": 8.19}, "S4": {"Vzz_1e21_V_per_m2": -3.07, "asymmetry": 0.83, "isotope": "33S", "quadrupole_coupling_size_MHz": 5.15, "highest_NQR_line_MHz": 2.86}}}, "ground_state": {"method": "r²SCAN", "program": "dft", "energy_above_hull_meV_per_atom": 85, "magnetic_order": "antiferromagnetic"}, "notes_on_the_results": {"notes": ["By Löwdin's projections, In1's p orbital along the axis of Vzz holds 0.49 electrons, and the two across it 0.47 each on average; In2's p orbital along the axis of Vzz holds 0.49 electrons, and the two across it 0.52 each on average. These counts move charge from anions to cations, so they compare only between sites with like neighbours, and to about 0.03 electron. In our tests an imbalance of under 0.2 electron followed the gradient poorly.", "At Pb, Mn, S1, S2, S3 and S4, a coarser mesh of k-points may change the gradient by up to a quarter, or by 0.04 × 10²¹ V/m² where it is small.", "Where the asymmetry is near 1, Vzz's sign and axis say little."]}, "run_times": {"this_property": ["r²SCAN single point with electric field gradients, 2 runs (28 atoms, spin-polarised): 76 s (108 k-points) and 77 s (196 k-points) on 16 vCPUs (Intel Xeon).", "r²SCAN single point (28 atoms, 200 k-points, spin-polarised): 1.9 min on 16 vCPUs (Intel Xeon).", "Together these used 72 vCPU-minutes."]}}